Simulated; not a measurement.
{"material": "A free film of polar orthorhombic (Pca2₁) Hf0.5Zr0.5O2 with (001) faces, 6 layers of cations thick, in a 1×2 cell, at its crystal's own lattice, with 2 × (OH⁻ added on the polarisation's positive face and H⁺ added on its negative one) in the cell, doped with 1 × (1 Ca for Hf and 1 O vacancy) in the cell", "series": ["A free film of polar orthorhombic (Pca2₁) Hf0.5Zr0.5O2 with (001) faces, 6 layers of cations thick, in a 1×2 cell, at its crystal's own lattice, with 2 × (OH⁻ added on the polarisation's positive face and H⁺ added on its negative one) in the cell, doped with 1 × (a dopant's neutral group) in the cell. What changes is the dopant.", "A free film of a compound in the phase polar orthorhombic (Pca2₁) with (001) faces, 6 layers of cations thick, in a 1×2 cell, at its crystal's own lattice, with 2 × (OH⁻ added on the polarisation's positive face and H⁺ added on its negative one) in the cell, doped with 1 × (1 Ca for the host's cation and 1 O vacancy) in the cell. What changes is the compound.", "A free film of Hf0.5Zr0.5O2, 6 layers of cations thick, with 4 in each, at its crystal's own lattice, doped with 1 × (1 Ca for Hf and 1 O vacancy) in the cell. What changes is the phase and its face."], "method": "Plane-wave PAW DFT in VASP 6.6.1, with static nuclei and a 600 eV cutoff, on a neutral periodic film of Zr12Hf11CaO49H4 with 14 Å of vacuum and a dipole correction. It was cut from the crystal's r²SCAN+rVV10 structure (indexed on a cell of 5.249, 5.038 and 5.061 Å at 90.0°, 90.0° and 90.0°), with a face of 5.038 × 10.498 Å at 90.0°. Hf and Zr fill alternate planes, which cross the film. Energies are on a 2×1 k-mesh that is shifted off Γ. Levels are on a 2×1 one with Γ, which can miss a band's edge, and so are HSE06's energies, as differences from r²SCAN+rVV10's. One-shot HSE06 is HSE06's energy and levels on r²SCAN+rVV10's orbitals, without self-consistency. There is no vibrational energy, substrate or electrode. The cell has 24 cation sites, 4 in each layer, so the dopants aren't dilute. At each depth the learned potential PET-MAD, with an electrostatic term of ours, searched their sites and surroundings, from the undoped film's r²SCAN+rVV10 structure. The dopants stay in the named layers of cations, or for an anion beside them, and anything that only balances their charge may lie about a layer further. The middle is only 2 layers under a face's, so it isn't the bulk. It is both central layers, which dopants may share, so the sign of the vacuum's step there can depend on which the search took. The faces' water and hydroxyls start as in the undoped film. Their protons may move, and their O may be replaced or taken, but they weren't otherwise searched again. A vacancy is the undoped film's site that ends empty, so one at an adsorbed water's or hydroxyl's place means that this has filled the vacancy in the lattice. A dopant may also take a Zr's place, and that Zr then takes a nearby Hf's in its layer. r²SCAN+rVV10 relaxed the lowest few, with every atom free and steps from PET-MAD, and the other functionals' values are single points on the lowest that keeps the phase, or failing that the lowest. For the solution energy the undoped film takes up 1 cation of rock-salt CaO and gives off 1 cation of monoclinic HfO2. By our own mark, a doped film keeps its phase if the bonds of the half of its cations that lie furthest from the dopants are, as vectors, within 0.16 Å of the undoped film's on average.", "known_errors": ["r²SCAN+rVV10's segregation energies, against 4 estimated from annealed surfaces (Y in ZrO2 and Al2O3, Ca in MgO and Mg in Al2O3): 143% off on average (our mark is 50%), and 3 are too large in size; 4 of 4 have the right sign. This missed our marks. Their trends across dopants, and the solution energies, are unchecked.", "The crystals' ionisation energies in HSE06, one-shot or self-consistent, against 9 from photoemission on oxides and GaN: 7% off on average (our mark is 10%), and 3 are too large in size; the changes between them are 71% off (mark 50%), and 24 of 27 go the right way. This missed our marks.", "A search with twice the effort, from another seed, found a lower form, by over 0.05 eV a cell, in 3 of 35 of the dopants' depths that keep their phase. The largest gain was 1.05 eV a cell, or 70% of their mean solution energy.", "With hydrogen on the faces, the levels depend on which of several nearly tied arrangements is lowest. In 33 of our first 94 watered films with several forms, those within 0.1 eV of each other differed by over 0.5 eV in the vacuum's step, and by up to 1.9 eV, or 30% of an ionisation energy.", "In PBEsol, Quantum ESPRESSO's energies for each area differ from VASP's by 1.1% on average, in 82 of our bare films.", "On average over the 306 of our bare Hf0.5Zr0.5O2 films that had both, one-shot HSE06 differs from self-consistent HSE06 by 0.2% in the energy for each area, +0.05 eV (+0.6%) in the ionisation energy and +0.13 eV (+2.4%) in the gap.", "A dopant's own empty level may be further off. One-shot gaps are wider than self-consistent ones by 10% in TiO2, 32% in CeO2, and within 5% of them in our other compounds that had both.", "A doped film often has several nearly tied forms, and which is lowest can change the vacuum's step by 1 eV, or as much as its whole size."], "doubts": ["Some of these results are doubtful; see the notes after them."], "thickness_at_the_crystal's_density_nm": 1.52, "the_polarisation's_positive_face": "bottom", "segregation_energy_eV_per_Ca": {"about": "The film's energy with the dopants there, over that with them in its middle.", "in the top layer": {"r²SCAN+rVV10": -0.995, "r²SCAN": -0.857, "PBEsol": -0.859, "LDA": -1.026, "one-shot HSE06": -0.804, "methods_agree_on_the_sign": "yes"}, "in the bottom layer": {"r²SCAN+rVV10": -0.561, "r²SCAN": -0.478, "PBEsol": -0.455, "LDA": -0.496, "one-shot HSE06": -0.409, "methods_agree_on_the_sign": "yes"}}, "about_the_edges": "Against the vacuum beside each face. The film's own edges are its last filled and first empty levels, wherever in the film they lie.", "the_undoped_film's_own_edges_eV": {"r²SCAN+rVV10": {"top": {"ionisation_energy": 5.89, "electron_affinity": 1.69}, "bottom": {"ionisation_energy": 6.86, "electron_affinity": 2.65}, "gap": 4.21}, "one-shot HSE06": {"top": {"ionisation_energy": 6.64, "electron_affinity": 1.31}, "bottom": {"ionisation_energy": 7.61, "electron_affinity": 2.27}, "gap": 5.33}}, "about_the_sites": "Coordinations are Hoppe's effective ones, with their weighted bond lengths, and charges are Bader's. A vacancy's place is the undoped film's O site that is left over when the others are paired with the doped film's anions. Those often move so that two or more sites share the vacancy, and another of them, a few Å away, could then as well have been given.", "with_the_dopants": {"in the top layer": {"search": "PET-MAD relaxed 1018 starts, of which 2 left the phase, and r²SCAN+rVV10 relaxed 4. Of PET-MAD's starts, 10 came from the forms that like dopants or hosts take. The others ended +0.06, +0.06 and +0.07 eV from this one.", "r²SCAN+rVV10_change_in_the_bonds_far_from_them_A": 0.01, "that_change_in_each_layer_from_the_top_A": [0.64, 0.27, 0.06, 0.02, 0.01, 0.0], "solution_energy_eV_per_Ca": {"r²SCAN+rVV10": -0.969, "r²SCAN": -0.972, "PBEsol": -1.02, "LDA": -1.068, "one-shot HSE06": -1.048, "methods_agree_on_the_sign": "yes"}, "change_from_the_undoped_film_in_the_top's_vacuum_over_the_bottom's_eV": {"r²SCAN+rVV10": 0.82, "r²SCAN": 0.82, "PBEsol": 0.79, "LDA": 0.81}, "the_film's_own_edges_eV": {"r²SCAN+rVV10": {"top": {"ionisation_energy": 6.53, "electron_affinity": 2.5}, "bottom": {"ionisation_energy": 6.68, "electron_affinity": 2.65}, "gap": 4.03}, "one-shot HSE06": {"top": {"ionisation_energy": 7.3, "electron_affinity": 2.05}, "bottom": {"ionisation_energy": 7.45, "electron_affinity": 2.2}, "gap": 5.25}}, "r²SCAN+rVV10_sites": [{"what": "Ca", "depth_under_the_top_layer_A": -0.25, "coordination": 4.8, "bond_A": 2.352, "bader_charge_e": 1.62}, {"what": "O vacancy", "depth_under_the_top_layer_A": -1.23, "distances_to_those_before_A": [1.72]}]}, "in the middle": {"search": "PET-MAD relaxed 589 starts, of which 93 left the phase, and r²SCAN+rVV10 relaxed 5. Of PET-MAD's starts, 14 came from the forms that like dopants or hosts take. The others ended +0.00, +0.12, +0.12 and +0.15 eV from this one.", "r²SCAN+rVV10_change_in_the_bonds_far_from_them_A": 0.06, "that_change_in_each_layer_from_the_top_A": [0.43, 0.43, 0.31, 0.17, 0.05, 0.04], "solution_energy_eV_per_Ca": {"r²SCAN+rVV10": 0.026, "r²SCAN": -0.115, "PBEsol": -0.161, "LDA": -0.042, "one-shot HSE06": -0.244, "methods_agree_on_the_sign": "too close to tell"}, "change_from_the_undoped_film_in_the_top's_vacuum_over_the_bottom's_eV": {"r²SCAN+rVV10": 1.11, "r²SCAN": 1.12, "PBEsol": 1.07, "LDA": 1.09}, "the_film's_own_edges_eV": {"r²SCAN+rVV10": {"top": {"ionisation_energy": 6.97, "electron_affinity": 2.82}, "bottom": {"ionisation_energy": 6.81, "electron_affinity": 2.66}, "gap": 4.15}, "one-shot HSE06": {"top": {"ionisation_energy": 7.72, "electron_affinity": 2.37}, "bottom": {"ionisation_energy": 7.56, "electron_affinity": 2.21}, "gap": 5.35}}, "r²SCAN+rVV10_sites": [{"what": "Ca", "depth_under_the_top_layer_A": 5.11, "coordination": 5.9, "bond_A": 2.291, "bader_charge_e": 1.58}, {"what": "O vacancy", "depth_under_the_top_layer_A": 1.27, "distances_to_those_before_A": [4.18]}]}, "in the bottom layer": {"search": "PET-MAD relaxed 996 starts, of which 2 left the phase, and r²SCAN+rVV10 relaxed 5. Of PET-MAD's starts, 10 came from the forms that like dopants or hosts take. The others ended +0.07, +0.07, +0.16 and +0.16 eV from this one.", "r²SCAN+rVV10_change_in_the_bonds_far_from_them_A": 0.01, "that_change_in_each_layer_from_the_top_A": [0.0, 0.01, 0.02, 0.06, 0.18, 0.55], "solution_energy_eV_per_Ca": {"r²SCAN+rVV10": -0.536, "r²SCAN": -0.592, "PBEsol": -0.615, "LDA": -0.537, "one-shot HSE06": -0.652, "methods_agree_on_the_sign": "yes"}, "change_from_the_undoped_film_in_the_top's_vacuum_over_the_bottom's_eV": {"r²SCAN+rVV10": -0.83, "r²SCAN": -0.84, "PBEsol": -0.78, "LDA": -0.78}, "the_film's_own_edges_eV": {"r²SCAN+rVV10": {"top": {"ionisation_energy": 5.47, "electron_affinity": 1.68}, "bottom": {"ionisation_energy": 7.27, "electron_affinity": 3.48}, "gap": 3.79}, "one-shot HSE06": {"top": {"ionisation_energy": 6.23, "electron_affinity": 1.31}, "bottom": {"ionisation_energy": 8.03, "electron_affinity": 3.11}, "gap": 4.92}}, "r²SCAN+rVV10_sites": [{"what": "Ca", "depth_under_the_top_layer_A": 12.92, "coordination": 5.1, "bond_A": 2.388, "bader_charge_e": 1.64}, {"what": "O vacancy", "depth_under_the_top_layer_A": 12.68, "distances_to_those_before_A": [1.96]}]}}, "r²SCAN+rVV10_structure_with_the_dopants_in_the_top_layer": {"cell_A": [[5.038, 0.0, 0.0], [-0.003, 10.498, 0.0], [0.0, 0.0, 30.5]], "fractional_positions": {"H": "0.5122 0.6383 0.7698; 0.7602 0.3054 0.7404; 0.6781 0.4591 0.2425; 0.2893 0.1831 0.2302", "O": "0.6567 0.3850 0.7443; 0.4773 0.6285 0.7390; 0.4988 0.9019 0.7364; 0.8917 0.1658 0.7184; 0.9406 0.6857 0.6806; 0.0781 0.4347 0.6768; 0.0770 0.9323 0.6744; 0.4844 0.1144 0.6581; 0.4663 0.6190 0.6567; 0.5638 0.3735 0.6560; 0.5435 0.8638 0.6533; 0.9270 0.0678 0.5961; 0.0714 0.3131 0.5952; 0.9313 0.5632 0.5938; 0.0820 0.8171 0.5925; 0.4650 0.6324 0.5738; 0.4544 0.1317 0.5738; 0.5338 0.3826 0.5737; 0.5463 0.8841 0.5728; 0.9142 0.1873 0.5129; 0.0733 0.4386 0.5119; 0.9241 0.6859 0.5113; 0.0750 0.9374 0.5106; 0.5405 0.3705 0.4917; 0.4547 0.1171 0.4915; 0.4607 0.6190 0.4904; 0.5453 0.8708 0.4899; 0.0813 0.3133 0.4332; 0.0929 0.8105 0.4298; 0.9209 0.0623 0.4297; 0.9182 0.5617 0.4288; 0.5347 0.3841 0.4096; 0.4523 0.1284 0.4092; 0.4571 0.6313 0.4063; 0.5524 0.8822 0.4055; 0.8882 0.2014 0.3547; 0.0816 0.9383 0.3516; 0.9233 0.6896 0.3500; 0.0699 0.4439 0.3499; 0.4257 0.1269 0.3280; 0.5258 0.3709 0.3275; 0.5424 0.8778 0.3199; 0.4618 0.6210 0.3191; 0.8634 0.0583 0.2843; 0.0503 0.3081 0.2721; 0.1154 0.8233 0.2675; 0.9233 0.5734 0.2646; 0.5258 0.4010 0.2441; 0.4136 0.1221 0.2424", "Ca": "0.2903 0.2675 0.7080", "Zr": "0.7351 0.0060 0.6985; 0.3058 0.7714 0.6972; 0.7467 0.7328 0.6144; 0.7143 0.2387 0.6131; 0.2609 0.2672 0.5318; 0.2726 0.7672 0.5317; 0.7284 0.2320 0.4499; 0.7424 0.7350 0.4489; 0.2513 0.2670 0.3703; 0.2903 0.7706 0.3654; 0.7991 0.7372 0.2906; 0.6961 0.2352 0.2847", "Hf": "0.7341 0.5123 0.6953; 0.2653 0.4803 0.6179; 0.2741 0.9847 0.6153; 0.7276 0.5180 0.5326; 0.7329 0.0161 0.5324; 0.2629 0.4859 0.4510; 0.2682 0.9828 0.4490; 0.7122 0.5140 0.3675; 0.7280 0.0246 0.3648; 0.2270 0.9968 0.2883; 0.2290 0.4704 0.2872"}}, "notes_on_the_results": {"doubts": ["With the host's own atoms put back, the film with the dopants in the middle relaxes in PET-MAD to 1.49 eV over the undoped film, so its values probably include a lasting rearrangement of the host or its protons.", "With the host's own atoms put back, the film with the dopants in the bottom layer relaxes in PET-MAD to 0.53 eV over the undoped film, so its values probably include a lasting rearrangement of the host or its protons.", "With the dopants in the middle, the bonds of a face's layer change by 0.43 Å, though the film passes our mark, so the values that count from it include that rearrangement."]}, "run_times": ["a crystal's r²SCAN+rVV10 relaxation in VASP, with steps from PET-MAD, 2 runs (12 atoms): 219 to 473 s each on 16 vCPUs (AMD EPYC).", "a search of the faces with the learned potential PET-MAD, 4 runs (36 to 78 atoms): 232 to 714 s each on 16 vCPUs (AMD EPYC).", "a film's r²SCAN+rVV10 relaxation in VASP, with steps from PET-MAD, 19 runs (77 to 78 atoms): 324 to 2,234 s each on 16 vCPUs (AMD EPYC, Intel Xeon).", "a search of the dopants' sites with the learned potential PET-MAD, 16 runs (77 atoms): 218 to 607 s each on 32 vCPUs (AMD EPYC, Intel Xeon).", "a search of the dopants' sites with the learned potential PET-MAD, 7 runs (77 atoms): 62 to 199 s each on 8 vCPUs (AMD EPYC, Intel Xeon).", "a film's single points in VASP, in r²SCAN+rVV10, r²SCAN, PBEsol and the LDA, with Bader's charges by critic2, 4 runs (77 to 78 atoms): 1,735 to 2,404 s each on 16 vCPUs (AMD EPYC, Intel Xeon).", "a film's r²SCAN+rVV10 single point in VASP, as a triplet, 4 runs (77 to 78 atoms): 2,464 to 4,139 s each on 16 vCPUs (AMD EPYC, Intel Xeon).", "a film's one-shot HSE06 single point in VASP, after one in r²SCAN+rVV10, 4 runs (77 to 78 atoms): 562 to 780 s each on 32 vCPUs (AMD EPYC).", "a crystal's single points in VASP, in r²SCAN+rVV10, r²SCAN, PBEsol and the LDA, with Bader's charges by critic2, 2 runs (2 to 24 atoms): 56 to 470 s each on 8 vCPUs (AMD EPYC).", "a crystal's one-shot HSE06 single point in VASP, after one in r²SCAN+rVV10 (24 atoms): 182 s on 16 vCPUs (AMD EPYC).", "a crystal's r²SCAN+rVV10 relaxation in VASP, with steps from PET-MAD (2 atoms): 96 s on 8 vCPUs (AMD EPYC).", "a crystal's one-shot HSE06 single point in VASP, after one in r²SCAN+rVV10, 2 runs (2 to 12 atoms): 34 to 135 s each on 8 vCPUs (AMD EPYC).", "a crystal's single points in VASP, in r²SCAN+rVV10, r²SCAN, PBEsol and the LDA, with Bader's charges by critic2 (12 atoms): 176 s on 16 vCPUs (AMD EPYC)."]}